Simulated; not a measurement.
{"formula": "HgZnSe2", "space_group": "Cm", "property": "infrared spectrum", "method": {"name": "r²SCAN+rVV10, from the harmonic vibrations at Γ and the Born charges, with the response to a field in r²SCAN", "program": "dft", "known_error": "In our tests of r²SCAN on 200 measured infrared and Raman lines of 41 crystals, half of the frequencies were within 1.6% and nine in ten within 7%, soft ones worst, but no intensity was compared with a measurement."}, "notes": ["By symmetry, the optical modes are 14A′ + 7A″, seen in both Raman and infrared spectra.", "Only a few kinds of bond are examined in naming a mode's motion, so it may also stretch others.", "The lines are at their harmonic, transverse frequencies. Stability away from Γ wasn't calculated. Intensities are areas, averaged over directions and for a mole of the formula as it's written. A relative one has the largest as 100. Brackets give the direction of the field that is absorbed. Only the main shares of the kinetic energy are given.", "The values leave out spin–orbit coupling."], "caution": "Some of these results are doubtful; see the notes after them.", "structure": {"cell": {"a": 13.765, "b": 4.132, "c": 7.256, "beta": 99.46}, "sites": [["Hg", "2a", 0, 0, 0], ["Hg", "2a", 0.2434, 0, 0.7274], ["Zn", "2a", 0.4919, 0, 0.4795], ["Zn", "2a", 0.7481, 0, 0.2386], ["Se", "2a", 0.1958, 0, 0.0671], ["Se", "2a", 0.4384, 0, 0.7828], ["Se", "2a", 0.6714, 0, 0.5196], ["Se", "2a", 0.9282, 0, 0.3168]], "relaxed_in": "r²SCAN+rVV10", "starting_structure": "a calculated one from the Alexandria database"}, "values": {"infrared_active_lines": 21, "strongest_line_cm-1": 145, "its_intensity_km_per_mol": 146, "total_intensity_km_per_mol": 779, "highest_polar_longitudinal_frequency_cm-1": 233, "lines": [{"frequency_cm-1": 17, "symmetry": "A″ (∥ b)", "relative_intensity": 0, "raman_active": true, "kinetic_energy": "Hg 84%, Se 16%"}, {"frequency_cm-1": 28, "symmetry": "A′ (⊥ b)", "relative_intensity": 0, "raman_active": true, "kinetic_energy": "Hg 69%, Se 23%"}, {"frequency_cm-1": 33, "symmetry": "A″ (∥ b)", "relative_intensity": 5, "raman_active": true, "kinetic_energy": "Hg 36%, Se 32%, Zn 32%"}, {"frequency_cm-1": 45, "symmetry": "A′ (⊥ b)", "relative_intensity": 2, "raman_active": true, "kinetic_energy": "Hg 70%, Se 18%"}, {"frequency_cm-1": 52, "symmetry": "A′ (⊥ b)", "relative_intensity": 7, "raman_active": true, "kinetic_energy": "Zn 36%, Hg 33%, Se 31%"}, {"frequency_cm-1": 54, "symmetry": "A″ (∥ b)", "relative_intensity": 0, "raman_active": true, "kinetic_energy": "Zn 55%, Se 45%"}, {"frequency_cm-1": 106, "symmetry": "A′ (⊥ b)", "relative_intensity": 20, "raman_active": true, "kinetic_energy": "Hg 54%, Se 27%, Zn 19%"}, {"frequency_cm-1": 125, "symmetry": "A′ (⊥ b)", "relative_intensity": 6, "raman_active": true, "kinetic_energy": "Se 34%, Hg 34%, Zn 32%"}, {"frequency_cm-1": 143, "symmetry": "A′ (⊥ b)", "relative_intensity": 10, "raman_active": true, "kinetic_energy": "Zn 44%, Se 42%"}, {"frequency_cm-1": 145, "symmetry": "A″ (∥ b)", "relative_intensity": 100, "raman_active": true, "kinetic_energy": "Se 78%, Hg 16%"}, {"frequency_cm-1": 154, "symmetry": "A″ (∥ b)", "relative_intensity": 0, "raman_active": true, "kinetic_energy": "Se 84%, Hg 15%"}, {"frequency_cm-1": 156, "symmetry": "A′ (⊥ b)", "relative_intensity": 79, "raman_active": true, "kinetic_energy": "Se 74%, Hg 15%"}, {"frequency_cm-1": 168, "symmetry": "A′ (⊥ b)", "relative_intensity": 63, "raman_active": true, "kinetic_energy": "Se 79%, Zn 16%"}, {"frequency_cm-1": 171, "symmetry": "A′ (⊥ b)", "relative_intensity": 24, "raman_active": true, "kinetic_energy": "Se 87%"}, {"frequency_cm-1": 188, "symmetry": "A′ (⊥ b)", "relative_intensity": 19, "raman_active": true, "kinetic_energy": "Se 77%, Zn 19%"}, {"frequency_cm-1": 198, "symmetry": "A′ (⊥ b)", "relative_intensity": 62, "raman_active": true, "kinetic_energy": "Se 50%, Zn 50%", "motion": "stretches Zn–Se"}, {"frequency_cm-1": 200, "symmetry": "A″ (∥ b)", "relative_intensity": 45, "raman_active": true, "kinetic_energy": "Se 55%, Zn 45%", "motion": "stretches Zn–Se"}, {"frequency_cm-1": 204, "symmetry": "A″ (∥ b)", "relative_intensity": 27, "raman_active": true, "kinetic_energy": "Se 53%, Zn 47%", "motion": "stretches Zn–Se"}, {"frequency_cm-1": 207, "symmetry": "A′ (⊥ b)", "relative_intensity": 2, "raman_active": true, "kinetic_energy": "Se 62%, Zn 37%", "motion": "stretches Zn–Se"}, {"frequency_cm-1": 213, "symmetry": "A′ (⊥ b)", "relative_intensity": 13, "raman_active": true, "kinetic_energy": "Se 61%, Zn 39%", "motion": "stretches Zn–Se"}, {"frequency_cm-1": 219, "symmetry": "A′ (⊥ b)", "relative_intensity": 50, "raman_active": true, "kinetic_energy": "Se 61%, Zn 39%", "motion": "stretches Zn–Se"}]}, "ground_state": {"method": "r²SCAN+rVV10", "program": "dft", "energy_above_hull_meV_per_atom": 23, "magnetic_order": "none"}, "notes_on_the_results": {"notes": ["The Born charges, as means over directions and each element's atoms, are 2.78 for Hg, 2.16 for Zn and −2.47 for Se.", "The lowest vibration at Γ, at 17 cm⁻¹, is too near zero to tell whether the crystal would distort.", "The remaining notes are on the crystal's structure and ground state.", "Another structure of this formula, one from Alexandria in space group I-42d, lies 6 meV per atom below the crystal.", "In r²SCAN+rVV10, a gap as narrow as this crystal's is often half the real one, or less."]}, "run_times": {"this_property": ["r²SCAN+rVV10 finite-difference Γ-point phonons with their ground state (8 atoms, 200 k-points): 5.2 min on 16 vCPUs (AMD EPYC).", "r²SCAN DFPT permittivity and Born charges with their ground state (8 atoms, 200 k-points, further k-points of its own for the field's response): 1.8 min on 16 vCPUs (AMD EPYC).", "Together these used 1.9 vCPU-hours."]}}